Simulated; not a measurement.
{"formula": "Ca2NiPt3Sn4", "space_group": "P-4m2", "property": "relaxed structure and formation energy", "method": {"name": "r²SCAN", "program": "our DFT code", "known_error": "On alloys and other crystals with few anions or none in our tests, it missed measured formation enthalpies by 0.05 eV per atom and volumes by 1.5% on average. Its competing phases and elements may have used any of our builds. Put on one zero, their energies agreed within 0.13 meV per atom in nine of ten, but about one magnetic run in fifty ended in another state."}, "notes": ["A learned potential took the relaxation's first steps, and DFT finished it. No distortion of lower symmetry was looked for, except any that an order of spins or orbitals brings, so the crystal may be unstable against one.", "The values with spin–orbit coupling rest on a further run, with no atom moved. All the others leave it out. In our tests on six compounds, our DFT code and VASP differed by 0.01 eV per atom on average in the coupling's effect on the formation energy.", "The hull is built from a list of measured and predicted phases of these elements, in the same method. Most of those were relaxed by a learned potential and then loosely by DFT, which in a few left the potential's cell as it was.", "In our tests the cohesive energies of 22 transition metals missed by 0.4 eV per atom on average, and a compound carries its elements' errors in proportion.", "The states at the Fermi level are averaged over about 0.1 eV.", "A label such as Pt1 counts that element's sites, in the structure's order.", "The formation energy is relative to fcc Ca, ferromagnetic fcc Ni, fcc Pt and grey Sn.", "Our list of phases has no other structure of this formula, so none was compared.", "r²SCAN puts grey tin, the reference for Sn, about 0.1 eV per atom too far below white tin, the metal (against the real difference in Mehl et al., arXiv:2010.07168). So a metal's formation energy can be about 0.1 eV too high for each Sn atom, as our fit to measured intermetallics also finds, with a wide scatter. That changes its energy above the hull only where elemental Sn is a competing phase."], "values": {"formation_energy_eV_per_atom": -0.694, "energy_above_hull_meV_per_atom": 79, "cohesive_energy_eV_per_atom": 4.58, "band_gap_eV": 0.0, "states_at_fermi_level_per_eV_per_atom": 0.44, "unenhanced_sommerfeld_coefficient_mJ_per_K2_per_mol_of_atoms": 1.04, "density_g_per_cm3": 9.13, "volume_Å3_per_atom": 21.8, "magnetic_order": "none", "formation_energy_with_spin_orbit_eV_per_atom": -0.674, "band_gap_with_spin_orbit_eV": 0.0, "states_at_fermi_level_with_spin_orbit_per_eV_per_atom": 0.45, "dimensions_of_bonding": 3, "is_polar": false, "nearest_neighbours_Å": {"Ni–Sn": 2.61, "Pt–Sn": 2.61, "Ca–Sn": 3.42}, "neighbours": {"Ca": "8 Sn (4 at 3.42 and 4 at 3.60 Å), 2 Ni at 3.42 Å and 6 Pt (2 at 3.42 and 4 at 3.45 Å) [1 more Sn at 3.90 Å]", "Ni": "4 Sn at 2.61 Å, 4 Pt at 3.18 Å and 4 Ca at 3.42 Å", "Pt1": "4 Sn at 2.61 Å, 4 Ni at 3.18 Å and 4 Ca at 3.42 Å", "Pt2": "5 Sn (1 at 2.62 and 4 at 2.68 Å) and 4 Ca at 3.45 Å", "Sn1 and Sn2": "4 Pt at 2.68 Å, 4 Sn at 3.18 Å and 4 Ca at 3.60 Å [distorted cuboctahedron]", "Sn3": "2 Ni at 2.61 Å, 3 Pt (2 at 2.61 and 1 at 2.62 Å) and 4 Ca at 3.42 Å [1 more Ca at 3.90 Å]"}, "lowest_mixture_of_other_formulas": [{"formula": "CaPtSn", "space_group": "Pnma", "share_of_atoms": 0.6, "formation_energy_eV_per_atom": -1.0, "structure_is_from": "the Materials Project"}, {"formula": "NiPtSn2", "space_group": "P-3m1", "share_of_atoms": 0.4, "formation_energy_eV_per_atom": -0.432, "structure_is_by_analogy": true}], "energy_above_that_mixture_meV_per_atom": 79}, "structure": {"cell": {"a": 4.494, "c": 10.794}, "sites": [["Ca", "2g", 0, 0.5, 0.2394], ["Ni", "1a", 0, 0, 0], ["Pt", "1b", 0.5, 0.5, 0], ["Pt", "2g", 0, 0.5, 0.6353], ["Sn", "1c", 0.5, 0.5, 0.5], ["Sn", "1d", 0, 0, 0.5], ["Sn", "2g", 0, 0.5, 0.8778]], "relaxed_in": "r²SCAN", "before_relaxation": {"source": "a calculated one from the Alexandria database", "space_group": "P-4m2", "cell": {"a": 4.527, "c": 10.952}, "sites": [["Ca", "2g", 0, 0.5, 0.2396], ["Ni", "1a", 0, 0, 0], ["Pt", "1b", 0.5, 0.5, 0], ["Pt", "2g", 0, 0.5, 0.6372], ["Sn", "1c", 0.5, 0.5, 0.5], ["Sn", "1d", 0, 0, 0.5], ["Sn", "2g", 0, 0.5, 0.878]]}}, "notes_on_the_results": {"notes": ["No lower state came from starting with parallel or opposed spins."]}, "run_times": {"relaxation_and_ground_state": ["The learned potential PET-OMat, first guess at the structure, which DFT may not use (10 atoms): 10 s on 4 vCPUs (Intel Xeon).", "Our DFT code, r²SCAN single point, 8 runs: from 19 s (10 atoms, 144 k-points, light settings) to 2.2 min (20 atoms, 72 k-points, spin-polarised, light settings) on 4 vCPUs (Intel Xeon), summing to 7.2 min.", "Our DFT code, r²SCAN single point (20 atoms, 72 k-points, spin-polarised, light settings): 56 s on 16 vCPUs (Intel Xeon).", "Our DFT code, r²SCAN relaxation, 2 runs (10 atoms, 5 steps): 14 s (192 k-points) and 30 s (384 k-points) on 16 vCPUs (Intel Xeon).", "Our DFT code, r²SCAN single point with band energies (10 atoms, 196 k-points, bands at 121 k-points): 19 s on 16 vCPUs (Intel Xeon).", "Our DFT code, r²SCAN single point with density of states (10 atoms, 147 k-points, 1,176-point k-mesh for the density of states): 25 s on 16 vCPUs (Intel Xeon).", "Our DFT code, r²SCAN+SOC single point with density of states (10 atoms, 147 k-points, 1,176-point k-mesh for the density of states): 79 s on 16 vCPUs (Intel Xeon).", "Together these used 89 vCPU-minutes."]}}